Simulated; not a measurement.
{"formula": "Fe2Al4Si5O18", "space_group": "Cccm", "property": "surface energy and band edges", "of": {"face": "(0 1 0)", "terminations": ["O, with O at 1.35 Å beneath it as cut", "2 O, with Al at 0.19 Å and Si at 1.05 Å beneath it as cut"]}, "method": {"name": "r²SCAN+U (U = 2.5 eV on Fe) on a slab", "program": "dft"}, "notes": ["The cut isn't flat, but goes round some atoms.", "The cut breaks 4.4 Al–O (1.71 to 1.72 Å) and 4.4 Fe–O (2.16 Å) bonds per nm², for the two new faces together.", "The slab's two sides differ, so its energy and stress are their means, and any pair of numbers is in the order of the terminations.", "With a U, the d or f electrons at a face may have several states, and no other was sought.", "The slab is bare and stoichiometric. A learned potential (PET-OMat) chose its cut.", "The remaining notes are on the crystal's structure and ground state.", "In our tests on oxides, the gap in r²SCAN with a U missed measured ones by 0.5 eV on average, and was about as often too wide as too narrow.", "r²SCAN+U can choose the wrong magnetic order, or give one to a crystal that really has none."], "caution": "Some of these results are doubtful; see the notes after them.", "structure": {"cell": {"a": 9.861, "b": 17.274, "c": 9.303}, "sites": [["Fe", "8h", 0, 0.1632, 0.25], ["Al", "8k", 0.25, 0.25, 0.2497], ["Al", "8l", 0.193, 0.0498, 0], ["Si", "4a", 0, 0, 0.25], ["Si", "8l", 0.0793, 0.3097, 0], ["Si", "8l", 0.2334, 0.6346, 0], ["O", "8l", 0.0759, 0.6618, 0], ["O", "8l", 0.1867, 0.3784, 0], ["O", "8l", 0.2488, 0.5435, 0], ["O", "16m", 0.0851, 0.061, 0.1516], ["O", "16m", 0.1041, 0.2553, 0.1421], ["O", "16m", 0.1964, 0.1731, 0.3575]], "relaxed_in": "r²SCAN+U (U = 2.5 eV on Fe)", "starting_structure": "a measured one from the Crystallography Open Database", "slab": {"atoms": 174, "thickness_A": 25.9, "surface_cell": {"a": 9.3, "b": 9.86, "gamma": 90.0}}}, "values": {"mean_surface_energy_J_per_m2": null, "ionisation_energy_eV": null, "electron_affinity_eV": null}, "ground_state": {"method": "r²SCAN+U", "program": "dft", "energy_above_hull_meV_per_atom": 6, "magnetic_order": "antiferromagnetic", "kind_of_order_is_decided_in_this_method": false}, "notes_on_the_results": {"notes": ["Those differ slightly, which adds to the error of any difference between the runs, and can by itself fail a check.", "As cut, the slab has an electric field inside, from a polar cut or from charge that passes between its sides, and it wasn't relaxed. Another termination of this face needn't have one. Such a field tilts a slab's levels, and makes its energy depend on its thickness. So its figures are unreliable, and none is given as a value.", "The remaining notes are on the crystal's structure and ground state.", "The magnetic order is undecided, since the lowest states are too close to rank with confidence.", "The gap depends on the order: in r²SCAN+U and on the same k-points, another state, with a net moment of 4.0 μB per formula unit, has a gap that is 0.16 eV narrower."], "on_the_method": {"known_error": "None applies, since it gives no value."}}, "run_times": {"this_property": ["The learned potential PET-OMat, first guess at the structure, which DFT may not use (58 atoms): 15 s on 4 vCPUs (Intel Xeon).", "The learned potential PET-OMat, screening and relaxations of candidate slabs, 10 runs: from 9 s (at most 96 atoms) to 29 min (at most 200 atoms, 12 faces) on 16 vCPUs, summing to 49 min.", "r²SCAN+U relaxation in a fixed cell, 4 runs (spin-polarised): from 4.2 min (116 atoms, 4 k-points, cell with vacuum, 7 steps) to 6.9 min (58 atoms, 24 k-points, 8 steps) on 16 vCPUs (AMD EPYC), summing to 21 min.", "r²SCAN+U single point, 11 runs (spin-polarised): from 16 s (58 atoms, 3×3×3 k-mesh) to 26 min (174 atoms, 9 k-points, cell with vacuum) on 16 vCPUs (AMD EPYC), summing to 60 min.", "r²SCAN+U single point, 3 runs (174 atoms, 36 k-points, spin-polarised, cell with vacuum): 26 to 59 min each on 32 vCPUs, summing to 2.2 h.", "r²SCAN+U single point, with its SCF unconverged (174 atoms, 9 k-points, spin-polarised, cell with vacuum): 97 min on 32 vCPUs (AMD EPYC).", "r²SCAN+U single point (174 atoms, 9 k-points, spin-polarised, cell with vacuum): 12 h on 32 vCPUs (Intel Xeon).", "r²SCAN+U single point with band energies, 2 runs (58 atoms, bands at 1 k-point, spin-polarised): 16 s (8 k-points) and 26 s (3×3×3 k-mesh) on 16 vCPUs (AMD EPYC).", "HSE06 single point (58 atoms, 8 k-points, spin-polarised): 85 s on 32 vCPUs (AMD EPYC).", "Together these used 537 vCPU-hours.", "These runs were for 5 cuts of its faces together."]}}